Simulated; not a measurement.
{"series": "Ir(MeCp)(cod)* → Ir(cod)* + (MeCp)* (MeCp is methylcyclopentadienyl, C6H7) (cod is 1,5-cyclooctadiene, C8H12), on the clean faces of conductors", "what_changes": "the face", "about": "These values are gathered from the members' own records, and the series may have further members that aren't given here. A pair of members is compared in the methods that have both. The methods disagree on it if two put it in opposite orders, each by more than any stated margin, and it's otherwise too close to tell if one is within that margin. Signs are counted likewise. A percentage is null where the mean size is within the margin. Agreement between methods doesn't show that they're right.", "quantities": [{"quantity": "the reaction's energy, in eV", "methods_and_checks": ["Plane-wave PAW DFT. rev-vdW-DF2 made the structures and vibrations, from starts that learned potentials proposed, and r²SCAN+rVV10, optB88-vdW and RPBE are single points on those structures. optB88-vdW is close kin to rev-vdW-DF2, so their agreement shows little, and RPBE has no dispersion, so it binds large fragments too weakly. A star marks what is adsorbed. Each fragment is alone in its cell on a clean face, where a film that grows is crowded and rough. Energies are electronic, with no zero-point energy unless they say so. Against 9 binding energies of H, O and small molecules on Ru, Rh and Ir, derived from measurements, the mean absolute error was 0.33 eV (29% of the mean size) in rev-vdW-DF2, 0.49 (43%) in r²SCAN+rVV10, 0.33 (29%) in optB88-vdW and 0.29 (25%) in RPBE. In rev-vdW-DF2, all of them were too strong. RPBE's error is mostly that of NH₃ and two alkanes, which it binds too weakly or not at all. In rev-vdW-DF2, 7 differences between them of over 0.2 eV (0.61 on average) were 25% off, and 100% had the right sign. So rev-vdW-DF2 missed our pass mark (0.2 eV and 25%, with differences under 50% off and 85% right in sign). Trends between faces are barely tested. No measured case had a halogen, a precursor or a large ligand, or was on Mo or a compound. In all 26 whole reactions that were checked against tabulated enthalpies (of metal halides, carbonyls and RuO₄), all four methods put the way from the gaseous precursor to the film too far uphill, by a mean 1.6 to 1.9 eV a molecule (47% to 57% of the mean size). Their spread doesn't show this error, and how it's shared among the steps is unknown."], "members": [{"member": "Ir(100)", "note": "Ir(MeCp)(cod)* is taken as it lands from the gas, with no full bond from its Ir to the slab. A form with one may be much lower, and may be the one in which it lands on another face.", "rev-vdW-DF2": -4.06, "r²SCAN+rVV10": -4.36, "optB88-vdW": -4.0, "RPBE": -3.33}, {"member": "Ir(111)", "note": "Ir(MeCp)(cod)* is taken as it lands from the gas, with no full bond from its Ir to the slab. A form with one may be much lower, and may be the one in which it lands on another face.", "rev-vdW-DF2": -2.84, "r²SCAN+rVV10": -3.14, "optB88-vdW": -2.74, "RPBE": -2.0}, {"member": "Ir(211)", "note": "Ir(MeCp)(cod)* has a ring that lies on the slab, and holds its Ir by only one carbon, so it's well on the way to splitting.", "rev-vdW-DF2": -1.59, "r²SCAN+rVV10": -1.69, "optB88-vdW": -1.6, "RPBE": -2.12}], "agreement": {"margin": 0.05, "all methods but RPBE": {"on_each_member's_sign": {"agree": 3, "disagree": 0}, "on_each_pair's_order": {"agree": 3, "disagree": 0}}, "all methods": {"on_each_member's_sign": {"agree": 3, "disagree": 0}, "on_each_pair's_order": {"agree": 2, "disagree": 1}}, "r²SCAN+rVV10 against rev-vdW-DF2": {"on_each_member's_sign": {"agree": 3, "disagree": 0}, "on_each_pair's_order": {"agree": 3, "disagree": 0}, "mean_difference": -0.233, "mean_absolute_difference_as_percent_of_the_mean_size": 8.2, "mean_absolute_difference_in_changes_between_members_as_percent_of_their_mean_size": 8.1}, "optB88-vdW against rev-vdW-DF2": {"on_each_member's_sign": {"agree": 3, "disagree": 0}, "on_each_pair's_order": {"agree": 3, "disagree": 0}, "mean_difference": 0.05, "mean_absolute_difference_as_percent_of_the_mean_size": 2.0, "mean_absolute_difference_in_changes_between_members_as_percent_of_their_mean_size": 4.5}, "RPBE against rev-vdW-DF2": {"on_each_member's_sign": {"agree": 3, "disagree": 0}, "on_each_pair's_order": {"agree": 2, "disagree": 1}, "mean_difference": 0.347, "mean_absolute_difference_as_percent_of_the_mean_size": 24.7, "mean_absolute_difference_in_changes_between_members_as_percent_of_their_mean_size": 55.5}}}, {"quantity": "the barrier, as the rise from the reactants to the highest of them, the top and the products, in eV", "methods_and_checks": ["Plane-wave PAW DFT. rev-vdW-DF2 made the structures and vibrations, from starts that learned potentials proposed, and r²SCAN+rVV10, optB88-vdW and RPBE are single points on those structures. optB88-vdW is close kin to rev-vdW-DF2, so their agreement shows little, and RPBE has no dispersion, so it binds large fragments too weakly. A star marks what is adsorbed. Each fragment is alone in its cell on a clean face, where a film that grows is crowded and rough. Energies are electronic, with no zero-point energy unless they say so. Against 15 barriers of small molecules on Ru, Rh, Ir and NiAl, derived from measurements (three are those of functionals that match molecular beams, one of them RPBE), the mean absolute error was 0.41 eV (46% of the mean size) in rev-vdW-DF2, 0.50 (55%) in r²SCAN+rVV10, 0.35 (39%) in optB88-vdW and 0.16 (18%) in RPBE. On average rev-vdW-DF2 put the 7 from the gas 0.56 eV (77%) too low, the 5 splittings on the surface 0.29 eV (31%) too low and the 3 recombinations 0.28 eV (22%) too high. In rev-vdW-DF2, 29 differences between them of over 0.2 eV (0.87 on average) were 58% off, and 86% had the right sign. So rev-vdW-DF2 missed our pass mark (0.2 eV and 25%, with differences under 50% off and 85% right in sign). RPBE met it. Trends between faces are barely tested. No measured case had a halogen, a precursor or a large ligand, or was on Mo or a silicide. In all 26 whole reactions that were checked against tabulated enthalpies (of metal halides, carbonyls and RuO₄), all four methods put the way from the gaseous precursor to the film too far uphill, by a mean 1.6 to 1.9 eV a molecule (47% to 57% of the mean size). Their spread doesn't show this error, and how it's shared among the steps is unknown."], "members": [{"member": "Ir(100)", "note": "On the lowest proposed path DFT couldn't converge this step's saddle, so the barrier is only an estimate, which may be too high or too low. Ir(MeCp)(cod)* is taken as it lands from the gas, with no full bond from its Ir to the slab. A form with one may be much lower, and may be the one in which it lands on another face. ", "rev-vdW-DF2": 0.15, "r²SCAN+rVV10": 0.11, "optB88-vdW": 0.19, "RPBE": 0.23}, {"member": "Ir(111)", "note": "The saddle's mode hardly changes the reacting Ir–C distance, so it's mainly another motion, such as a turn, a slide or an approach to the slab. Ir(MeCp)(cod)* is taken as it lands from the gas, with no full bond from its Ir to the slab. A form with one may be much lower, and may be the one in which it lands on another face.", "r²SCAN+rVV10": 0.91, "optB88-vdW": 0.83, "RPBE": 1.23}, {"member": "Ir(211)", "note": "Ir(MeCp)(cod)* has a ring that lies on the slab, and holds its Ir by only one carbon, so it's well on the way to splitting.", "rev-vdW-DF2": 0.29, "r²SCAN+rVV10": 0.26, "optB88-vdW": 0.37, "RPBE": 0.3}]}]}